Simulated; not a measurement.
{"formula": "Ba5In2", "space_group": "C2/c", "property": "Bader charges", "method": {"name": "r²SCAN, with Bader's analysis of the density", "program": "our DFT code", "known_error": "In our tests on over 100 crystals, our DFT code's and VASP's mean charges of an element differed by 0.01 e in the median, and by about 0.3 e at most, in perchlorates, where our DFT code's match a calculation with all the electrons."}, "notes": ["Sites are numbered by element in the order of the structure's list, and are given only where an element's atoms differ by 0.05 e or more.", "A Bader charge is not an oxidation state: in a salt it's usually smaller, and in an alloy it also counts how the atoms share the space.", "Our own script averages the atoms' charges, and gives any maximum of the density on a bond between two like atoms of a non-metal or metalloid to those atoms.", "Electrons between the atoms, as in an electride, count as an atom's unless the density has a maximum there."], "caution": "The crystal's structure or ground state is in some doubt; see the notes after the results.", "values": {"mean_charges_e": {"Ba": 0.9, "In": -2.14}, "charges_of_unlike_sites_e": {"Ba1": 0.93, "Ba2": 0.93, "Ba3": 0.85}, "mean_basin_volumes_Å3": {"Ba": 40.2, "In": 67.0}, "electrons_outside_the_atoms_per_formula_unit": 0.22}, "structure": {"cell": {"a": 19.403, "b": 8.439, "c": 8.338, "beta": 93.66}, "sites": [["Ba", "4e", 0, 0.0303, 0.25], ["Ba", "8f", 0.0864, 0.364, 0.9594], ["Ba", "8f", 0.226, 0.0451, 0.2888], ["In", "8f", 0.1102, 0.2338, 0.5397]], "relaxed_in": "r²SCAN", "starting_structure": "a calculated one from the Alexandria database"}, "ground_state": {"method": "r²SCAN", "program": "our DFT code", "energy_above_hull_meV_per_atom": 35, "magnetic_order": "none", "kind_of_order_is_decided_in_this_method": false}, "notes_on_the_results": {"notes": ["The density has maxima away from the nuclei, whose 0.22 electrons per formula unit belong to no atom.", "The remaining notes are on the crystal's structure and ground state.", "Another structure of this formula, one built by analogy in space group Ibam, lies 27 meV per atom below the crystal.", "No moments are counted, by the atomic spheres and the net moment, but the run that gives the ground state's energy is spin-polarised, which the real crystal may not be. Its spin density's absolute value adds up to 0.12 μB per atom. Other results here may be for a state without spin. A rougher run with a net moment of 2 μB held in the primitive cell lay 8.3 meV per atom lower, so a state with moments probably lies lower."]}, "run_times": {"this_property": ["Our DFT code, r²SCAN single point with Bader charges (28 atoms, 60 k-points, spin-polarised): 4.5 min on 16 vCPUs (AMD EPYC)."]}}